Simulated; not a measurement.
{"material": "amorphous SiO₂/largely crystalline HfO₂ with an oxide layer of Ac, at 3.6×10¹⁴ cations/cm²", "family": "thinner and thicker dipole layers between amorphous silica and largely crystalline hafnia", "design": {"dopant": "Ac", "codopant": null, "share": 50, "cations": 4}, "added_cations_1e14_per_cm2": {"Ac": 3.63}, "method": "Learned potentials made this structure. NEP89 quenched the two films, and PET-MAD relaxed them, and then, with every mass set to 25 u, melted the middle of the stack at 5000 K, held it at 3200 K for 4.5 ps, cooled it to 1400 K in 9 ps and then to 100 K, and relaxed it. r²SCAN at 500 eV (PAW, Γ point, dipole correction) then relaxed it for up to 12 steps, towards 0.12 eV/Å. Atoms tagged 0 stayed where the potentials put them, and those tagged 2 moved as one body. The undoped stacks' and crystalline oxides' values were calculated beforehand in the DFT code, with the same PAW files. A threshold shift is the vacuum step of a blank, which is the same stack with a layer of HfO₂, less this stack's. The blank's layer has as many cations as this one. What HSE06 adds to the blank is taken from a blank with eight. No cell was tested for whether bonds still join the silica to the hafnia.", "check_against_measurements": "At this dose the method failed its check. With La, Al and Y, mean shifts from the blank were 0.165 V off, where predicting no shift gives 0.166, though the three came out in the measured order. From the stack with no layer, which wasn't the check's zero, they were 0.05 V off. The measured values were interpolated or scaled from other doses, and the other elements and quantities are unchecked at this one. No measured shift was compared for Ac.", "limits": "There is no silicon channel, gate metal or fixed charge, and the layer was put at the interface by hand. The potentials have no explicit long-range electrostatics. PET-MAD's energies favour large dipoles more than r²SCAN's do, so it probably exaggerates differences between layers. The slab's free faces can set its gap. The melt's height is fixed by an assumed volume for each oxide, which the added thickness mostly repeats.", "note": "This is one small glass. Its step scatters from glass to glass by 0.6 to 1.2 V, depending on the layer, so only the mean of many is a prediction. A state's shares are as the DFT code divides it among the atoms, and another division would give other shares.", "zero_of_the_shifts": "The blank only adds HfO₂ to HfO₂, which should shift nothing, yet its vacuum step lies 0.21 ± 0.05 V from that of the stack with no layer, for an unknown cause. So the zero of these shifts is unsure by about that much, and those from the blank were mostly more negative than the measured ones.", "threshold_shift_of_all_cells_V": {"mean": -0.321, "standard_error": 0.074, "cells": 128, "mean_from_the_stack_with_no_layer": -0.108}, "r2SCAN": {"vacuum_step_hafnia_less_silica_eV": -2.863, "slab_gap_eV": 2.399, "highest_filled_state_shares": {"O": 0.94, "Si": 0.03, "Hf": 0.0, "Ac": 0.03}, "lowest_empty_state_shares": {"O": 0.39, "Si": 0.0, "Hf": 0.61, "Ac": 0.0}, "threshold_shift_V": 1.434, "largest_force_left_eV_per_angstrom": 0.074, "dopants": {"Ac": {"effective_coordination_number": 5.02, "oxygen_bond_angstrom": 2.496, "share_of_its_oxygens_on_Si": 0.44, "share_of_its_oxygens_on_Hf": 0.5}}, "Si_O_Si_bridges": 46, "oxygens_on_one_Si": 5, "O_O_bonds": 0}, "structure_from_the_learned_potentials": {"cell_angstrom": [10.5, 10.5, 28.0], "elements": "O O O O O Si Si O O O O O O O Si O O Si O O O Si Si Si Si O O Si O O O Si O Si O O O O O O O Si O O O Si O Si O O Si Si O O Si O Si O O Si Si O O O Si O Si O O Si O Si O O O O Hf Hf O Hf Hf O O O O O O O O Hf O O Hf Hf O Hf O Hf Hf O O O Hf O Hf Hf O Hf O Hf O O O O Hf O Hf Hf O Hf O Hf O Hf O O O O O O O O O O O O O O O Hf Hf Hf O O Ac O Ac O O Ac O O Ac O", "tags": "0001000011000001111000010111010011111001001001101011111011010011100111102112122122111112222121222111112112221121221212221112111222121122212121121111111111", "positions_angstrom": [[8.595, 2.858, 5.081], [7.49, 2.323, 7.391], [4.572, 2.184, 7.676], [3.865, 7.073, 11.921], [8.938, 7.068, 8.332], [7.246, 3.088, 5.982], [4.482, 1.883, 6.086], [7.182, 4.684, 6.265], [7.351, 2.735, 10.694], [3.001, 0.74, 9.383], [0.291, 10.341, 7.746], [3.583, 8.041, 5.629], [9.866, 8.601, 6.039], [5.073, 6.066, 6.193], [10.054, 2.414, 5.683], [8.291, 4.028, 12.496], [10.194, 4.403, 11.19], [4.309, 1.692, 9.194], [3.98, 2.883, 10.232], [5.875, 2.416, 5.402], [7.478, 7.368, 6.231], [3.532, 6.531, 6.233], [8.811, 2.454, 8.313], [4.243, 8.635, 11.923], [6.568, 6.095, 6.768], [8.886, 3.774, 9.224], [1.715, 8.885, 10.073], [4.257, 3.015, 11.821], [2.935, 6.519, 7.754], [3.47, 5.332, 9.825], [10.207, 0.818, 5.345], [3.209, 9.513, 6.217], [4.612, 4.606, 12.054], [0.421, 8.71, 11.045], [0.703, 9.339, 12.509], [1.587, 9.005, 15.143], [9.015, 1.141, 9.22], [2.65, 5.409, 5.419], [6.499, 6.269, 8.389], [5.654, 0.989, 9.747], [4.184, 0.282, 5.841], [2.167, 3.931, 5.96], [0.958, 5.709, 9.35], [8.343, 9.506, 7.858], [10.048, 2.59, 7.293], [7.672, 6.783, 9.408], [5.418, 1.913, 12.23], [9.527, 10.202, 8.755], [7.894, 5.657, 10.578], [0.786, 3.398, 5.257], [3.505, 5.612, 11.411], [1.772, 9.726, 13.672], [9.781, 9.425, 10.157], [4.172, 9.158, 10.389], [0.625, 5.673, 10.918], [2.064, 4.099, 7.595], [2.98, 9.621, 9.387], [3.281, 9.393, 13.018], [1.741, 9.798, 5.621], [8.43, 4.051, 10.829], [8.673, 8.107, 7.063], [3.147, 9.31, 7.819], [1.941, 5.349, 11.877], [5.768, 8.771, 12.389], [7.238, 8.968, 11.647], [3.262, 2.797, 5.556], [2.335, 5.307, 8.666], [7.202, 8.127, 10.214], [7.348, 0.101, 11.493], [6.534, 1.422, 11.054], [8.303, 8.3, 12.604], [0.245, 10.005, 6.155], [3.904, 2.739, 22.852], [5.051, 2.776, 19.238], [9.374, 1.742, 14.22], [1.463, 2.738, 22.913], [9.281, 0.915, 18.849], [2.612, 4.488, 22.487], [9.112, 7.988, 20.898], [1.27, 9.577, 17.142], [0.024, 6.237, 21.388], [9.153, 9.743, 22.849], [1.94, 4.773, 17.859], [9.87, 6.206, 19.065], [4.77, 4.448, 17.118], [5.08, 9.731, 19.225], [10.143, 8.286, 17.032], [9.152, 2.742, 22.851], [6.711, 2.74, 22.906], [2.611, 0.988, 22.486], [6.392, 0.99, 21.088], [4.633, 6.254, 19.126], [7.858, 4.489, 22.48], [3.606, 4.398, 18.805], [1.462, 9.736, 22.911], [0.025, 2.74, 21.382], [9.115, 0.996, 20.895], [1.199, 2.774, 17.29], [3.716, 0.958, 18.705], [5.219, 1.007, 17.281], [7.993, 2.235, 18.004], [0.065, 7.138, 11.298], [2.611, 7.986, 22.488], [7.449, 10.305, 15.99], [9.09, 4.369, 18.675], [5.273, 6.24, 21.378], [6.388, 4.49, 21.089], [7.859, 7.989, 22.48], [10.261, 1.013, 17.048], [6.388, 9.617, 17.494], [3.864, 0.99, 20.901], [10.212, 5.441, 14.283], [6.712, 6.24, 22.904], [3.905, 9.742, 22.858], [9.111, 8.116, 18.709], [3.863, 7.994, 20.902], [3.731, 8.132, 18.754], [7.861, 0.99, 22.478], [1.14, 0.989, 21.097], [0.027, 9.737, 21.382], [7.214, 4.755, 18.081], [6.179, 2.971, 17.461], [2.431, 0.939, 16.925], [5.274, 2.74, 21.38], [6.661, 6.145, 15.408], [2.54, 2.596, 18.869], [1.906, 3.28, 15.526], [1.138, 4.49, 21.101], [1.464, 6.237, 22.919], [3.907, 6.24, 22.855], [10.435, 9.725, 19.207], [6.712, 9.74, 22.906], [7.356, 7.659, 17.886], [2.545, 9.826, 18.843], [9.109, 4.496, 20.896], [3.86, 4.494, 20.898], [9.153, 6.239, 22.86], [10.29, 2.735, 19.26], [1.14, 7.984, 21.1], [8.402, 1.507, 15.782], [5.273, 9.741, 21.383], [6.044, 6.259, 17.15], [7.898, 9.942, 18.793], [6.389, 7.991, 21.09], [0.38, 3.244, 13.363], [3.025, 2.76, 12.802], [3.692, 1.717, 14.809], [6.746, 2.636, 15.615], [1.76, 0.792, 13.979], [0.842, 6.167, 16.147], [10.022, 4.042, 16.969], [2.216, 7.775, 17.53], [8.033, 6.111, 13.449], [4.976, 8.128, 17.12]]}, "structure_after_r2SCAN": {"cell_angstrom": [10.5, 10.5, 28.0], "elements": "O O O O O Si Si O O O O O O O Si O O Si O O O Si Si Si Si O O Si O O O Si O Si O O O O O O O Si O O O Si O Si O O Si Si O O Si O Si O O Si Si O O O Si O Si O O Si O Si O O O O Hf Hf O Hf Hf O O O O O O O O Hf O O Hf Hf O Hf O Hf Hf O O O Hf O Hf Hf O Hf O Hf O O O O Hf O Hf Hf O Hf O Hf O Hf O O O O O O O O O O O O O O O Hf Hf Hf O O Ac O Ac O O Ac O O Ac O", "tags": "0001000011000001111000010111010011111001001001101011111011010011100111102112122122111112222121222111112112221121221212221112111222121122212121121111111111", "positions_angstrom": [[8.595, 2.858, 5.081], [7.49, 2.323, 7.391], [4.572, 2.184, 7.676], [3.818, 7.034, 11.977], [8.938, 7.068, 8.332], [7.246, 3.088, 5.982], [4.482, 1.883, 6.086], [7.182, 4.684, 6.265], [7.215, 2.738, 10.571], [2.942, 0.701, 9.402], [0.291, 10.341, 7.746], [3.583, 8.041, 5.629], [9.866, 8.601, 6.039], [5.073, 6.066, 6.193], [10.054, 2.414, 5.683], [8.252, 3.874, 12.441], [10.149, 4.338, 11.163], [4.256, 1.648, 9.166], [3.947, 2.873, 10.172], [5.875, 2.416, 5.402], [7.478, 7.368, 6.231], [3.532, 6.531, 6.233], [8.811, 2.454, 8.313], [4.248, 8.586, 11.925], [6.568, 6.095, 6.768], [8.859, 3.772, 9.211], [1.673, 8.759, 9.975], [4.178, 2.958, 11.763], [2.935, 6.519, 7.754], [3.462, 5.342, 9.832], [10.207, 0.818, 5.345], [3.209, 9.513, 6.217], [4.501, 4.535, 12.079], [0.391, 8.599, 10.963], [0.758, 9.149, 12.428], [1.587, 8.735, 15.022], [9.034, 1.147, 9.231], [2.65, 5.409, 5.419], [6.499, 6.269, 8.389], [5.576, 0.907, 9.727], [4.184, 0.282, 5.841], [2.167, 3.931, 5.96], [0.94, 5.662, 9.331], [8.343, 9.506, 7.858], [10.048, 2.59, 7.293], [7.671, 6.774, 9.407], [5.358, 1.876, 12.186], [9.527, 10.202, 8.755], [7.868, 5.634, 10.577], [0.786, 3.398, 5.257], [3.453, 5.584, 11.421], [1.755, 9.567, 13.618], [9.773, 9.42, 10.153], [4.112, 9.103, 10.402], [0.576, 5.595, 10.888], [2.064, 4.099, 7.595], [2.94, 9.574, 9.382], [3.329, 9.379, 13.046], [1.741, 9.798, 5.621], [8.357, 4.0, 10.794], [8.673, 8.107, 7.063], [3.147, 9.31, 7.819], [1.89, 5.318, 11.85], [5.773, 8.736, 12.369], [7.246, 8.966, 11.633], [3.262, 2.797, 5.556], [2.335, 5.307, 8.666], [7.202, 8.118, 10.205], [7.315, 0.101, 11.453], [6.473, 1.398, 10.997], [8.33, 8.343, 12.59], [0.245, 10.005, 6.155], [3.876, 2.283, 22.696], [5.083, 2.313, 19.09], [9.317, 1.352, 14.047], [1.434, 2.282, 22.757], [9.287, 0.465, 18.68], [2.584, 4.031, 22.331], [9.084, 7.531, 20.742], [1.282, 9.184, 17.0], [-0.005, 5.781, 21.232], [9.125, 9.286, 22.692], [1.95, 4.359, 17.824], [9.87, 5.76, 18.928], [4.789, 3.982, 16.948], [5.089, 9.266, 19.082], [10.172, 7.861, 16.887], [9.124, 2.286, 22.695], [6.683, 2.284, 22.749], [2.583, 0.531, 22.33], [6.364, 0.534, 20.931], [4.656, 5.805, 18.999], [7.83, 4.033, 22.324], [3.644, 3.95, 18.648], [1.434, 9.28, 22.755], [-0.003, 2.283, 21.226], [9.086, 0.54, 20.739], [1.235, 2.358, 17.145], [3.734, 0.514, 18.528], [5.259, 0.529, 17.142], [8.027, 1.802, 17.839], [-0.044, 7.051, 11.219], [2.583, 7.53, 22.332], [7.47, 9.769, 15.805], [9.108, 3.921, 18.497], [5.245, 5.784, 21.222], [6.36, 4.034, 20.932], [7.83, 7.532, 22.324], [10.274, 0.546, 16.889], [6.401, 9.149, 17.312], [3.836, 0.534, 20.745], [10.267, 5.162, 14.163], [6.684, 5.784, 22.748], [3.877, 9.286, 22.702], [9.126, 7.662, 18.527], [3.835, 7.537, 20.745], [3.748, 7.687, 18.585], [7.833, 0.534, 22.322], [1.112, 0.532, 20.941], [-0.001, 9.281, 21.226], [7.249, 4.306, 17.876], [6.211, 2.51, 17.3], [2.456, 0.541, 16.793], [5.246, 2.283, 21.223], [6.623, 5.765, 15.226], [2.58, 2.158, 18.728], [1.941, 3.007, 15.457], [1.11, 4.034, 20.945], [1.436, 5.781, 22.763], [3.879, 5.784, 22.699], [10.436, 9.283, 19.073], [6.684, 9.284, 22.75], [7.384, 7.198, 17.702], [2.564, 9.392, 18.696], [9.081, 4.039, 20.74], [3.832, 4.037, 20.742], [9.125, 5.783, 22.704], [10.299, 2.278, 19.118], [1.112, 7.528, 20.943], [8.406, 0.997, 15.598], [5.245, 9.284, 21.226], [6.057, 5.807, 16.969], [7.908, 9.497, 18.611], [6.361, 7.534, 20.933], [0.309, 2.963, 13.201], [2.929, 2.597, 12.688], [3.749, 1.442, 14.608], [6.724, 2.103, 15.471], [1.659, 0.616, 13.956], [0.974, 5.722, 15.998], [10.055, 3.609, 16.828], [2.256, 7.377, 17.349], [8.168, 6.054, 13.349], [4.985, 7.667, 16.963]]}, "run_times": ["melt and quench of 2 cells with the learned potential PET-MAD, 64 runs (154 atoms): 1,925 to 4,629 s each on 4 vCPUs (AMD EPYC, Intel Xeon).", "r²SCAN relaxation, 128 runs (154 atoms): 229 to 1,231 s each on 16 vCPUs (AMD EPYC, Intel Xeon).", "HSE06 single point, 4 runs (154 atoms): 626 to 1,275 s each on 16 vCPUs (AMD EPYC)."]}